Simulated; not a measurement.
{"formula": "ScSbO4", "space_group": "P2_1/c", "property": "effective masses", "method": {"name": "r²SCAN without spin–orbit coupling or phonons, as the bare bands' conductivity masses, averaged over each edge's carriers at 300 K", "program": "The DFT code and BoltzTraP2 26.3.1", "known_error": "In our tests against HSE06 with spin–orbit coupling, r²SCAN's mean masses were 8% off for the electrons of 12 semiconductors and 13% off for the holes of nine, which were mostly too light."}, "notes": ["A carrier's mass is the harmonic mean over directions.", "The distance to the next band is the least at one k-point, among the states within 0.1 eV of the edge.", "The remaining notes are on the crystal's structure and ground state.", "The gap in r²SCAN is typically 20 to 30% too narrow, by our tests."], "values": {"electron_mass_mₑ": 0.5, "electron_masses_by_direction_mₑ": {"at 12° from [101]": 0.44, "at 13° from [10−1]": 0.49, "along b": 0.61}, "electron_density_of_states_mass_mₑ": 0.49, "effective_density_of_conduction_states_at_300_K_per_cm3": 8.7e+18, "conduction_bottom_at": "Γ", "distance_to_the_next_conduction_band_eV": 0.93, "hole_mass_mₑ": 1.9, "hole_masses_by_direction_mₑ": {"along b": 1.8, "at 7° from [10−1]": 1.9, "at 7° from [101]": 2.1}, "hole_density_of_states_mass_mₑ": 1.9, "effective_density_of_valence_states_at_300_K_per_cm3": 6.5e+19, "valence_top_at": "Γ", "distance_to_the_next_valence_band_eV": 0.29}, "structure": {"cell": {"a": 5.707, "b": 4.729, "c": 5.656, "beta": 111.65}, "sites": [["Sc", "2a", 0, 0, 0], ["Sb", "2d", 0.5, 0, 0.5], ["O", "4e", 0.1703, 0.18, 0.3637], ["O", "4e", 0.3566, 0.7119, 0.6685]], "relaxed_in": "r²SCAN", "starting_structure": "a calculated one from the Open Quantum Materials Database"}, "ground_state": {"method": "r²SCAN", "program": "dft", "energy_above_hull_meV_per_atom": 0, "magnetic_order": "none"}, "run_times": {"this_property": ["r²SCAN single point with band energies (12 atoms, 64 k-points, bands at 112 k-points): 17 s on 4 vCPUs (AMD EPYC).", "r²SCAN single point with band energies, 4 runs (12 atoms, 64 k-points): from 7 s (bands at 237 k-points) to 9 s (bands at 320 k-points) on 16 vCPUs (AMD EPYC), summing to 32 s.", "BoltzTraP2, band interpolation and Boltzmann transport (12 atoms, 3 bands, 478 irreducible k-points): 5 s on 4 vCPUs (Intel Xeon).", "Together these used 10 vCPU-minutes."]}}